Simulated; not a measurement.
{"formula": "Hf2Sb", "space_group": "I4/mmm", "property": "optical response and colour of a metal", "method": {"name": "r²SCAN", "program": "dft", "known_error": "In our tests on 21 metals, its reflectance near 633 nm missed the measured one by 4 percentage points in the median, but by 19 to 28 in copper, TiN and AuAl₂, and in an earlier test by 38 in VN."}, "notes": ["The spectrum is that of independent particles, without local fields or spin–orbit coupling. The free electrons' damping isn't calculated, but taken as 0.1 eV. The transitions between bands are smeared by 0.1 eV, and their lifetimes, which would smooth peaks and dips, are left out.", "A reflectance is a flat surface's at normal incidence, and the colour is that of its mirror reflection in daylight. They and ε are means over polarisations. The film is free-standing and has that mean ε, and the sunlight is AM1.5G. The sphere is far smaller than the wavelength, and a value for a range is a mean over photon energy.", "These are the figures of the magnetic order that is given, and can change much with that order. The plasma energy and colour can be far off if the moments are false.", "The lowest plasmon is taken as the first energy at which ε₁ rises through zero with an ε₂ under 2, or under 5 if that zero is sharp. The strongest peak of energy loss can lie far higher. Over 8 eV ε₁ often grazes zero, so the plasmon can be many eV wide, and another zero could have counted. Its energy hasn't been tested against measurement."], "caution": "The crystal's structure or ground state is in some doubt; see the notes after the results.", "structure": {"cell": {"a": 3.698, "c": 9.509}, "sites": [["Hf", "4e", 0, 0, 0.3379], ["Sb", "2a", 0, 0, 0]], "relaxed_in": "r²SCAN", "starting_structure": "a calculated one from the Alexandria database"}, "values": {"unscreened_plasma_energy_of_free_electrons_eV": 3.36, "least_unscreened_plasma_energy_over_polarisations_eV": 3.27, "polarisation_of_plasmon_and_onset": "none, as they are those of the mean ε", "lowest_plasmon_eV": 18.04, "interband_onset_eV": null, "reflectance_percent": {"450 nm": 55, "550 nm": 52, "633 nm": 49, "650 nm": 49}, "permittivity_at_633_nm": {"ε1": 13, "ε2": 21}, "interband_ε2": {"0.5 eV": 32, "0.75 eV": 22, "1 eV": 21, "1.25 eV": 20, "1.5 eV": 23, "2 eV": 21, "3 eV": 22, "5 eV": 10}, "colour_CIELAB": {"L*": 77, "a*": -1, "b*": -3, "C*": 3}, "sunlight_absorbed_by_an_opaque_piece_percent": 48, "daylight_through_a_10_nm_film_percent": 18, "width_of_hyperbolic_range_eV": 0.0, "absorption_of_a_small_sphere_in_water_um2_per_um3": {"400 to 700 nm": 8.9, "700 to 1350 nm": 4.2}, "mean_interband_ε2_from_800_to_2500_nm": 22}, "ground_state": {"method": "r²SCAN", "program": "dft", "energy_above_hull_meV_per_atom": 68, "magnetic_order": "antiferromagnetic"}, "notes_on_the_results": {"notes": ["The free electrons' plasma energy is 3.36 eV (3.3 across c and 3.5 along c). The mean ε₁ first rises through zero at 0.70 eV, but with an ε₂ of 26 that is too damped to count as a plasmon. The lowest zero that is sharp, or has little loss, is the plasmon at 18.04 eV. By axis, the lowest plasmons are: none under 8 eV (a zero at 0.62 eV is too damped) across c and 7.40 eV (a zero at 1.01 eV is too damped) along c.", "Up to 8 eV, the mean ε₂ of the transitions between bands has a local peak of 25 at 2.4 eV. It is already over 1 at 0.3 eV, the lowest energy that is looked at, so no onset is given. A clear window, in which it stays under 1 just above the plasmon, is looked for only where the plasmon lies under 5 eV.", "At 633 nm, depending on the polarisation, it reflects 47% across c and 54% along c, a contrast of 7 points.", "The absorption of a small sphere of it in water has no strong, clear peak between 0.5 and 5 eV, but rises to 49 μm² per μm³ by 5 eV. The sphere's plasmon needs ε₁ near −3.5 and a small ε₂.", "From 2.51 eV to 3.18 eV, ε₁ is negative for one polarisation and positive for another, and that is the widest of several such stretches. But to count as hyperbolic it has to be larger in size than ε₂ in both, and no such range is 0.05 eV wide. Within that stretch it comes nearest at 2.87 eV, where ε is 6.2 + 24i across c and −6.7 + 25i along c.", "The remaining notes are on the crystal's structure and ground state.", "The crystal lies 68 meV per atom above another structure of this formula, one built by analogy with a form of Hf₂As, in space group Pnnm.", "Only some starts reach its moments, and DFT often gives such a metal moments that the real one lacks, so this one's may not be real."]}, "run_times": {"this_property": ["r²SCAN single point with independent-particle optics (6 atoms, 1,944 k-points, 126 bands, k·p interpolation between the k-points, spin-polarised): 2.9 min on 16 vCPUs (Intel Xeon)."]}}